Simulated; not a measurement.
{"formula": "MgCo2NiC", "space_group": "P4/mmm", "property": "altermagnetism and spin splitting", "method": {"name": "r²SCAN", "program": "The DFT code and BoltzTraP2 26.3.1", "known_error": "Its classing of a given order agreed with a second analysis for all 137 antiferromagnets in our tests, and r²SCAN overstated the largest splitting by 40% in the one metal that we set against photoemission (Yang et al., arXiv:2405.12575)."}, "notes": ["In the calculated order, spins are opposed in all of the Co–Co pairs at 2.68 Å and in none at 3.79 Å. The real crystal's pattern can be another.", "The remaining notes are on the crystal's structure and ground state.", "r²SCAN puts the magnetic metals Cr, Fe and Co too low in energy beside many of their compounds, so one that has been made can seem unstable, most of all where that element is among its competing phases.", "r²SCAN can give a metal moments that are too large, or that the real one lacks, and can choose the wrong order."], "values": {"is_altermagnet": true, "largest_spin_moment_within_a_sphere_μB": 1.35, "wave_type": "d", "mean_splitting_in_the_top_1_eV_of_filled_states_eV": 0.175, "mean_splitting_in_the_bottom_1_eV_of_empty_states_eV": 0.32, "largest_splitting_in_those_filled_states_eV": 1.084, "largest_spin_polarisation_of_a_current_percent": 44, "is_clearly_below_other_sorts_of_order": null, "best_other_order_less_best_altermagnet_meV_per_magnetic_atom": 27}, "structure": {"cell": {"a": 3.786, "c": 3.8}, "sites": [["Mg", "1a", 0, 0, 0], ["Co", "2e", 0, 0.5, 0.5], ["Ni", "1c", 0.5, 0.5, 0], ["C", "1d", 0.5, 0.5, 0.5]], "relaxed_in": "r²SCAN", "starting_structure": "a calculated one from the Alexandria database"}, "ground_state": {"method": "r²SCAN", "program": "dft", "energy_above_hull_meV_per_atom": 37, "magnetic_order": "antiferromagnetic"}, "notes_on_the_results": {"notes": ["It is an altermagnet, of d-wave type. No translation or inversion takes one spin's atoms to the other's, but a fourfold rotation does. So the two spins' bands are split, with a sign that changes across two surfaces through Γ. Of the orders that were searched, the best that isn't an altermagnet lies 27 meV per Co higher. An order that alternates from cell to cell is no altermagnet. For each of the 5 distinct ways to double the cell, the one that is most like this order was also run, with no atom moved from this order's own relaxed structure. The lowest of those, which alternates across the (100) planes, lies 29 meV per Co higher. The energy that is given for the best other order counts the lowest of the doubled cells too.", "The splittings leave out spin–orbit coupling, and are between each band and the same band of the other spin at its k-point. A mean splitting is over a mesh of 1,009 k-points that is skewed to keep off the planes where symmetry allows no splitting. The largest splitting found in the top 1 eV of the filled states is 1.08 eV, between −0.24 and +0.84 eV from the Fermi level, at a point near k = (0.5, 0.29, 0.5). Bands are paired in order of energy, which understates a splitting where they cross. By BoltzTraP2, at 300 K and with one relaxation time for both spins, a current is polarised by up to 44%, one way along [0 1 0] and the other way along [1 0 0]. Here k is in the reciprocal axes of the conventional cell."]}, "run_times": {"this_property": ["r²SCAN single point with band energies (5 atoms, 1,458 k-points, bands at 504 k-points, spin-polarised): 10 s on 16 vCPUs (AMD EPYC).", "BoltzTraP2, band interpolation and Boltzmann transport for one spin (5 atoms, 4 bands, 2,000 irreducible k-points): 36 s on 16 vCPUs (AMD EPYC).", "r²SCAN single point, 7 runs (spin-polarised): from 18 s (5 atoms, 864 k-points) to 80 s (10 atoms, 432 k-points) on 4 vCPUs (AMD EPYC), summing to 4.7 min.", "Together these used 31 vCPU-minutes."]}}